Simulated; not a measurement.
{"film": "amorphous In–Ga–Zn oxide (In:Ga:Zn = 1:3:6)", "defect": "one H in an oxygen vacancy", "method": "Plane-wave PAW DFT in VASP 6.6.1, with the potentials In_d, Ga_d_GW, Zn, O and H, at 450 eV, in a periodic amorphous cell of about 72 metal atoms, made self-consistent at the one k-point (¼, ¼, ¼). Each run begins with a rough one in PBEsol, which in a charged cell gives a BRMIX warning, as it starts from neutral atoms. Every run is a single point at a structure that r²SCAN relaxed in our DFT code, in a cell that a learned potential had quenched. A defect's structure is a minimum from a search about one site. It needn't be the lowest there, nor its charge the stable one. The cell has one defect for about 100 O, and a uniform background cancels any charge. Its O are matched to the perfect film's by the least movement, which also names any vacant site, and a distance from the defect is from the nearest of that site and its H. r²SCAN and LAK are meta-GGAs, and HSE06 is a screened hybrid. A shift is a core electron's binding energy, as XPS sees it, less its element's mean in the perfect cell. An initial-state shift has no hole, and is that of the depth of r²SCAN's 1s level, for the metals too. A shift with the hole comes from the cost in total energy of taking an electron from one atom's O 1s, In 3d, Ga 2p or Zn 2p shell and out of the cell, while the valence electrons relax, without spin, and the atoms and the other core electrons are held. That cost less the 1s level's depth is set against its mean over eight O, or two atoms of that metal, drawn at random from the perfect cell, and the difference is added to the initial-state shift. A defect's cell is aligned with the perfect one on the levels of the half of the atoms that lie furthest from the defect. The atoms described are any hydroxyl's O, the nearest metal to any H on metal and, where electrons are trapped, the nearby metal or pair of metals whose spheres gain most s electrons in r²SCAN. Beside an H, those must also match the metals that hold the electrons in our DFT code. If that leaves no O or no metal, the most changed one is added, which is that within 4 Å whose 1s level the defect moves most, up or down. In, Ga and Zn count as bonded to O within 2.65, 2.35 and 2.5 Å, and to H within 2.45, 2.2 and 2.25, and H to O within 1.3.", "film's_making": "The film is modelled by 8 cubic, periodic and stoichiometric cells of 154 atoms, with no surface and no hydrogen of their own. A learned potential cooled each from a melt, at 10 K/ps from 1,900 to 700 K, at no pressure. r²SCAN relaxed the cells to zero pressure, though a cube keeps a shear stress of about 1 GPa, and aged them: it put a vacancy (neutral, and +2) or a proton at each O, or a hydride beside each metal atom, relaxed, undid that and relaxed again, and kept any form that was over 0.04 eV lower with no O–O or metal–metal bond. A wider search can still find lower ones. A sputtered or ALD film isn't made so, and its structure may differ.", "known_errors": "An initial-state shift can have the wrong sign beside a defect: in our first 450 or so defects, r²SCAN's hole added 0.4 to 1.0 eV at a hydroxyl, and took 0.3 to 1.0 eV from a metal with trapped electrons, 0.2 ± 0.1 from a hydride's metal and 0.1 ± 0.2 from an O beside a vacancy. Beside a charged defect that was alone, with no free carriers, the shifts would be roughly 0.2 eV higher for each positive charge and lower for each negative one, which can be 100% of them, and that isn't added. The few drawn atoms leave the zero of the shifts with a hole unsure by about 0.04 eV, or 8% of a shift of 0.5 eV. In five defects' cells, a cutoff of 600 eV or four k-points moved r²SCAN's shifts by at most 0.01 eV, or 2% of their mean size. Between gases, such shifts were within about 5% of those of PySCF with all electrons, though each metal had only two or three gases. No larger cell was tried, and no second code has repeated a film.", "lab_check": "Against hydroxyls' measured O 1s shifts in eight crystalline hydroxides and oxyhydroxides, r²SCAN's were 14% (0.16 eV) off on average, mostly too small, which passes our bar of 25%. LAK's and HSE06's were 12% off. In amorphous InGaZnO₄, ZnGa₂O₄ and ZnAl₂O₄, seven separations of O 1s from a metal's line, less the same in that metal's own oxide, were 92% (0.23 eV) off in r²SCAN, which misses that bar, though the sources themselves scatter by 0.1 to 0.3 eV. The shifts of metal–metal bonds in GaSe and InSe had the right sign and were 33% too small, but are too few for a test. No shift at a vacancy or a hydride was checked.", "series": "XPS shifts: single H atoms in oxygen vacancies in amorphous In–Ga–Zn oxide (In:Ga:Zn = 1:3:6)", "cell": {"name": "cell 2, site 80, from a later search", "atoms_with_no_defect": "In7 Ga21 Zn42 O84", "side_Å": 12.38, "film's_density_g/cm³": 5.44}, "charge": "−1", "hydrogen_is": "H on metal", "metals_about_the_vacant_site_in_the_perfect_film": "InGaZn2", "atoms_within_4_Å_of_the_defect_or_described_below,_by_their_numbers_in_this_cell,_xyz_in_Å": "the vacant site: 1.49 0.25 -1.09; H 153: 0.00 0.00 0.00; Zn 37: 1.49 -0.84 -2.17; Ga 7: 3.02 0.13 -0.44; In 2: -1.12 0.28 -1.35; Zn 56: 1.72 1.71 -2.42; Zn 45: -0.78 1.49 1.63; O 149: -0.59 -0.25 2.38; O 77: 0.07 0.98 -3.07; O 70: -1.42 2.14 -0.10; Ga 25: 1.05 -0.98 2.14; O 113: 2.57 -1.04 1.01; O 136: -0.26 -1.62 -2.22; O 88: 1.80 3.29 -1.31; O 119: 3.75 1.56 0.54; O 90: -2.17 -2.15 -0.31; O 134: 4.66 -0.26 -1.39; O 101: 2.63 -1.66 -3.54; O 86: 3.26 1.54 -3.62; Zn 62: 0.28 3.44 -0.11; Ga 12: -0.90 -3.18 -1.26; O 148: 0.69 2.96 1.83; O 111: 0.95 -2.81 1.95; O 94: -3.03 -0.09 -2.13; Zn 40: 2.29 -3.10 0.36; Zn 66: 3.63 3.27 -0.39; Zn 29: 4.83 1.49 -2.41; O 104: 0.86 -3.68 -0.91; Zn 52: -1.89 -1.44 3.21", "about_this_form": ["Its H is bonded as at charge +1, and metals nearby trap the two further electrons. Except in Ga-rich films with no In, such forms nearly always lie over their site's form at +1 in HSE06, even with the Fermi level at the conduction edge."], "atoms": [{"line": "O 1s of atom 104", "is": "the most changed O within 4 Å", "neighbours_(and_how_many_O_each_metal_has)": "Ga at 1.87 Å (5 O), Zn at 1.87 Å (4 O), Zn at 2.00 Å (5 O)", "from_the_defect_Å": 3.89, "in_the_perfect_film": "Zn at 1.92 Å (4 O), Ga at 1.97 Å (5 O), Zn at 2.09 Å (4 O), Zn at 2.11 Å (5 O)", "moved_from_there_Å": 0.42, "initial-state_shift_in_r²SCAN_eV": -0.31, "of_which_the_change_from_the_perfect_film_eV": -0.86, "shift_with_the_hole_eV": {"r²SCAN": -0.36, "LAK": -0.35, "HSE06": -0.39}}, {"line": "In 3d of atom 2", "is": "the nearest metal to an H on metal", "neighbours": "O at 2.10, 2.20, 2.25 and 2.27 Å; H at 1.78 Å; nearest metal Zn at 2.95 Å", "from_the_defect_Å": 1.78, "in_the_perfect_film": "O at 2.08, 2.10, 2.11, 2.14 and 2.63 Å; nearest metal Zn at 3.01 Å", "moved_from_there_Å": 0.29, "initial-state_shift_in_r²SCAN_eV": 0.09, "of_which_the_change_from_the_perfect_film_eV": -0.2, "shift_with_the_hole_eV": {"r²SCAN": -0.16, "LAK": -0.17, "HSE06": -0.18}}, {"line": "Ga 2p of atom 7", "is": "a metal with a share of the trapped electrons", "neighbours": "O at 1.88, 1.92 and 1.93 Å; nearest metal Zn at 2.51 Å", "from_the_defect_Å": 1.66, "in_the_perfect_film": "O at 1.83, 1.85, 1.87 and 1.87 Å; nearest metal Zn at 2.97 Å", "moved_from_there_Å": 0.28, "s_electrons_gained_in_r²SCAN": 0.09, "initial-state_shift_in_r²SCAN_eV": 0.08, "of_which_the_change_from_the_perfect_film_eV": 0.09, "shift_with_the_hole_eV": {"r²SCAN": -0.45, "LAK": -0.45, "HSE06": -0.48}}, {"line": "Zn 2p of atom 37", "is": "a metal with a share of the trapped electrons", "neighbours": "O at 1.91, 1.96 and 2.48 Å; nearest metal Ga at 2.51 Å", "from_the_defect_Å": 1.54, "in_the_perfect_film": "O at 1.93, 1.93, 1.96 and 2.09 Å; nearest metal Ga at 2.97 Å", "moved_from_there_Å": 0.68, "s_electrons_gained_in_r²SCAN": 0.08, "initial-state_shift_in_r²SCAN_eV": 0.99, "of_which_the_change_from_the_perfect_film_eV": 0.77, "shift_with_the_hole_eV": {"r²SCAN": 0.31, "LAK": 0.27, "HSE06": 0.31}}], "other_atoms_within_4_Å": {"columns": "the atom (and its neighbours), its distance from the defect in Å, its initial-state shift in r²SCAN, and the change in that from the perfect film, in eV", "rows": ["Zn 56 (3 O, was 4 O) 1.99 0.47 0.84", "Zn 45 (4 O) 2.34 0.07 -0.07", "O 149 (GaZn2) 2.46 0.01 -0.33", "O 77 (InZn3, was InZn2) 2.55 -0.30 0.38", "O 70 (InZn3) 2.57 -0.04 -0.51", "Ga 25 (4 O) 2.58 0.18 -0.10", "O 113 (Ga2Zn2) 2.69 0.34 -0.18", "O 136 (InGaZn2) 2.75 -0.24 -0.24", "O 88 (Zn4) 3.06 0.31 0.14", "O 119 (InGaZn) 3.07 -0.22 -0.20", "O 90 (In2Ga) 3.08 -0.28 -0.03", "O 134 (InGaZn2, was InGaZn) 3.22 -0.15 -0.14", "O 101 (InGaZn2) 3.31 0.42 -0.10", "O 86 (Zn4) 3.35 0.01 0.04", "Zn 62 (5 O) 3.45 0.02 -0.08", "Ga 12 (5 O) 3.53 0.20 -0.31", "O 148 (InGaZn2) 3.54 0.04 -0.17", "O 111 (Ga2Zn) 3.55 -0.22 -0.14", "O 94 (In2Zn2) 3.70 0.07 0.13", "Zn 40 (5 O) 3.73 -0.38 -0.30", "Zn 66 (4 O) 3.76 -0.14 -0.06", "Zn 29 (4 O) 3.80 0.17 0.07", "Zn 52 (5 O) 4.00 0.18 -0.10"]}, "initial-state_shifts_in_r²SCAN_of_the_cell's_83_O": {"mean_change_from_the_perfect_film_of_the_15_within_4_Å_eV": -0.15, "greatest_eV": {"here": 0.74, "at_the_same_sites_in_the_perfect_film": 0.78}, "number_over_+0.8_eV": {"here": 0, "at_the_same_sites_in_the_perfect_film": 0}}, "rough_addition_to_the_shifts_beside_the_defect_if_it_were_alone,_with_no_background_or_free_carriers,_as_a_point_charge_in_the_film's_calculated_static_permittivity_eV": -0.23, "mean_seconds_for_one_hole_on_16_vCPUs,_with_the_last_two_starting_from_r²SCAN's_orbitals": {"the start in PBEsol": 193, "r²SCAN": 259, "LAK": 333, "HSE06": 2473}, "run_times": ["r²SCAN ground state, with core levels and field gradients, in VASP, 2 runs (154 atoms): 357 to 391 s each on 16 vCPUs (Intel Xeon).", "single points with a core hole in r²SCAN, then LAK, then HSE06, in VASP, 4 runs (154 atoms): 2,862 to 4,136 s each on 16 vCPUs (AMD EPYC).", "LAK ground state, with core levels and field gradients, in VASP (154 atoms): 581 s on 16 vCPUs (AMD EPYC).", "HSE06 ground state, with core levels and field gradients, in VASP (154 atoms): 2,570 s on 16 vCPUs (Intel Xeon)."]}